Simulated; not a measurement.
{"formula": "YbCrTeO6", "space_group": "P-31c", "property": "a calculation that gave no result", "of": {"calculation": "the phonons' Boltzmann equation", "settings": {"functional": "r2SCAN+U", "temperature": 300, "grain": 100}}, "method": {"name": "the phonons' Boltzmann equation, for the crystal as relaxed in r²SCAN+U (U = 1 eV on Cr)", "program": "dft"}, "notes": ["The remaining notes are on the crystal's structure and ground state.", "r²SCAN binds trivalent Yb too weakly, by about 0.6 eV for each Yb atom beyond its usual error, and divalent YbCl₂ by 0.4, in our tests against measurement. It also puts Yb's filled 4f levels too high, which narrows the gap of a compound of divalent Yb or closes it.", "Beside the open 4f shell of trivalent Ce, Eu or Yb, the gap in r²SCAN+U usually opens at the 4f levels, and was 4 to 8 times too narrow in our tests on five oxides.", "r²SCAN+U can choose the wrong magnetic order, or give one to a crystal that really has none."], "caution": "The crystal's structure or ground state is in some doubt; see the notes after the results.", "structure": {"cell": {"a": 5.104, "c": 9.589}, "sites": [["Yb", "2b", 0, 0, 0], ["Cr", "2c", "1/3", "2/3", 0.25], ["Te", "2d", "2/3", "1/3", 0.25], ["O", "12i", -0.0079, 0.3554, 0.139]], "relaxed_in": "r²SCAN+U (U = 1 eV on Cr)", "starting_structure": "a calculated one from the Open Quantum Materials Database"}, "ground_state": {"method": "r²SCAN+U", "program": "dft", "energy_above_hull_meV_per_atom": 0, "magnetic_order": "antiferromagnetic", "kind_of_order_is_decided_in_this_method": false}, "notes_on_the_results": {"notes": ["The conductivity isn't settled, since in 1 of the first 2 pairs of displaced supercells the electrons settled with other magnetic moments than the crystal's at rest.", "The remaining notes are on the crystal's structure and ground state.", "The magnetic order is undecided, since the states that were compared may fill their orbitals differently.", "The ground state's band edges weren't searched for again with spin–orbit coupling, so its gap with that may be too wide."]}, "run_times": {"this_calculation": ["Drawing of randomly displaced supercells: 3 s on 4 vCPUs (Intel Xeon).", "r²SCAN+U single point, with its SCF unconverged, 4 runs (180 atoms, 9 k-points, spin-polarised): 91 min to 1.9 h each on 32 vCPUs, summing to 6.9 h.", "r²SCAN+U single point, with its SCF unconverged, 2 runs (108 atoms, 18 k-points, spin-polarised): 1.8 to 2.3 h each on 16 vCPUs (AMD EPYC).", "r²SCAN+U single point, out of memory, 2 runs (180 atoms, 9 k-points, spin-polarised): 14 to 22 s each on 32 vCPUs (AMD EPYC).", "r²SCAN+U single point, 2 runs (108 atoms, 18 k-points, spin-polarised): 4.3 to 8.5 h each on 32 vCPUs (Intel Xeon).", "Together these used 697 vCPU-hours."]}}